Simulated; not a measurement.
{"material": "amorphous SiO₂/largely crystalline HfO₂ with an oxide layer of 50% Ag and 50% Lu, at 10.9×10¹⁴ cations/cm²", "family": "thinner and thicker dipole layers between amorphous silica and largely crystalline hafnia", "design": {"dopant": "Lu", "codopant": "Ag", "share": 50, "cations": 12}, "added_cations_1e14_per_cm2": {"Ag": 5.44, "Lu": 5.44}, "method": "Learned potentials made this structure. NEP89 quenched the two films, and PET-MAD relaxed them, and then, with every mass set to 25 u, melted the middle of the stack at 5000 K, held it at 3200 K for 4.5 ps, cooled it to 1400 K in 9 ps and then to 100 K, and relaxed it. r²SCAN at 500 eV (PAW, Γ point, dipole correction) then relaxed it for up to 12 steps, towards 0.12 eV/Å. Atoms tagged 0 stayed where the potentials put them, and those tagged 2 moved as one body. The undoped stacks' and crystalline oxides' values were calculated beforehand in the DFT code, with the same PAW files. A threshold shift is the vacuum step of a blank, which is the same stack with a layer of HfO₂, less this stack's. The blank's layer has as many cations as this one. What HSE06 adds to the blank is taken from a blank with eight. No cell was tested for whether bonds still join the silica to the hafnia.", "check_against_measurements": "At this dose the method failed its check. With La, Al and Y, mean shifts from the blank were 0.37 V off, where predicting no shift gives 0.29, though the three came out in the measured order. From the stack with no layer, which wasn't the check's zero, they were 0.20 V off. The measured values were interpolated or scaled from other doses, and the other elements and quantities are unchecked at this one. No measured shift was compared for Ag. No measured shift was compared for Lu.", "limits": "There is no silicon channel, gate metal or fixed charge, and the layer was put at the interface by hand. The potentials have no explicit long-range electrostatics. PET-MAD's energies favour large dipoles more than r²SCAN's do, so it probably exaggerates differences between layers. The slab's free faces can set its gap. The melt's height is fixed by an assumed volume for each oxide, which the added thickness mostly repeats.", "note": "This is one small glass. Its step scatters from glass to glass by 0.6 to 1.2 V, depending on the layer, so only the mean of many is a prediction. A state's shares are as the DFT code divides it among the atoms, and another division would give other shares.", "zero_of_the_shifts": "The blank only adds HfO₂ to HfO₂, which should shift nothing, yet its vacuum step lies 0.41 ± 0.05 V from that of the stack with no layer, for an unknown cause. So the zero of these shifts is unsure by about that much, and those from the blank were mostly more negative than the measured ones.", "threshold_shift_of_all_cells_V": {"mean": -1.001, "standard_error": 0.092, "cells": 122, "mean_from_the_stack_with_no_layer": -0.573}, "r2SCAN": {"vacuum_step_hafnia_less_silica_eV": 0.194, "slab_gap_eV": 2.639, "highest_filled_state_shares": {"O": 0.4, "Si": 0.02, "Hf": 0.0, "Lu": 0.01, "Ag": 0.57}, "lowest_empty_state_shares": {"O": 0.44, "Si": 0.07, "Hf": 0.0, "Lu": 0.01, "Ag": 0.47}, "threshold_shift_V": -0.755, "largest_force_left_eV_per_angstrom": 0.104, "dopants": {"Ag": {"effective_coordination_number": 2.75, "oxygen_bond_angstrom": 2.275, "share_of_its_oxygens_on_Si": 0.82, "share_of_its_oxygens_on_Hf": 0.29}, "Lu": {"effective_coordination_number": 5.22, "oxygen_bond_angstrom": 2.209, "share_of_its_oxygens_on_Si": 0.7, "share_of_its_oxygens_on_Hf": 0.41}}, "Si_O_Si_bridges": 36, "oxygens_on_one_Si": 24, "O_O_bonds": 0}, "structure_from_the_learned_potentials": {"cell_angstrom": [10.5, 10.5, 30.0], "elements": "O O Si Si Si O O O Si O O Si O O Si O Si O Si Si O O O O O Si O Si O O O O Si O Si Si O O Si O O O O Si O O O O O O Si O O Si O O O O O O Si O Si O Si Si O O O Si Si O O O O O O O Hf O O Hf O Hf O Hf Hf O Hf O Hf Hf O O Hf O O O Hf O O O O O O Hf O O Hf O O Hf O O Hf O Hf O Hf O Hf Hf Hf O Hf O Hf O O O Hf O O O O O O O O O Hf O O Hf O O Lu Ag O Lu Ag Lu Ag Lu O Lu Ag Ag O Lu O O O Ag O O O O", "tags": "111000111001100110111010000111100000001000100111101011110011111010111000221111211121221112211211222122211221112111112111122122111212121122111112111111111111111111111111", "positions_angstrom": [[4.111, 8.715, 12.496], [1.506, 10.259, 10.647], [0.817, 6.225, 11.139], [5.177, 0.056, 6.882], [10.236, 8.836, 7.268], [8.065, 0.122, 8.581], [3.761, 4.246, 14.777], [3.681, 0.854, 10.301], [6.55, 0.848, 14.074], [1.141, 4.42, 7.661], [4.697, 5.555, 5.701], [8.899, 9.422, 16.792], [5.079, 1.431, 13.546], [2.021, 5.082, 5.297], [1.091, 3.98, 6.095], [1.244, 6.345, 9.52], [10.214, 5.015, 15.366], [6.965, 6.523, 6.845], [9.023, 9.98, 9.693], [4.814, 4.071, 9.387], [0.44, 4.747, 11.519], [5.476, 10.496, 8.445], [8.193, 6.655, 9.306], [4.266, 1.364, 6.483], [8.49, 2.088, 6.852], [3.159, 6.142, 5.827], [2.283, 10.496, 5.511], [5.233, 0.968, 9.737], [10.046, 8.406, 17.259], [1.195, 2.07, 10.312], [5.384, 4.471, 10.841], [9.384, 10.019, 6.472], [2.674, 8.983, 6.025], [4.204, 9.258, 6.602], [2.622, 1.268, 6.495], [8.585, 3.684, 6.508], [8.774, 4.814, 7.689], [2.877, 6.382, 7.414], [2.203, 0.923, 9.672], [6.706, 0.15, 6.276], [2.934, 7.616, 5.143], [1.292, 8.655, 6.856], [0.722, 1.099, 12.885], [8.154, 0.487, 7.003], [1.854, 2.555, 5.916], [8.146, 8.918, 10.55], [3.225, 4.498, 9.208], [2.219, 8.66, 17.153], [6.839, 9.839, 13.591], [9.471, 7.399, 7.075], [7.788, 4.014, 16.442], [7.084, 4.106, 5.918], [7.27, 7.038, 11.873], [0.5, 0.915, 11.321], [6.141, 0.435, 10.917], [7.816, 1.831, 13.651], [10.009, 3.853, 5.662], [5.543, 4.683, 8.065], [9.427, 3.407, 19.301], [9.967, 7.192, 11.279], [8.432, 7.29, 10.797], [5.35, 6.188, 15.732], [2.837, 7.796, 13.074], [2.164, 1.002, 8.055], [3.805, 5.754, 15.425], [2.068, 5.464, 8.478], [9.51, 0.603, 10.76], [5.237, 2.49, 9.198], [8.878, 2.776, 16.682], [8.352, 6.4, 7.707], [6.032, 5.204, 6.591], [10.206, 9.215, 8.848], [9.37, 3.372, 23.212], [1.864, 10.233, 22.594], [5.421, 9.229, 20.189], [6.412, 3.54, 15.862], [9.339, 10.292, 15.505], [3.176, 0.586, 15.218], [3.307, 8.633, 23.042], [1.004, 1.524, 16.47], [2.912, 5.854, 16.815], [0.927, 6.962, 17.243], [9.949, 8.716, 24.857], [5.857, 3.802, 21.943], [1.895, 1.638, 24.518], [3.076, 1.596, 22.856], [2.391, 0.147, 16.96], [4.997, 5.785, 22.039], [0.228, 2.895, 17.654], [4.124, 3.415, 23.008], [8.682, 1.454, 23.008], [0.936, 0.141, 20.622], [3.14, 8.063, 21.073], [6.806, 4.789, 23.753], [5.921, 0.015, 21.885], [6.595, 1.743, 18.825], [9.761, 7.066, 22.971], [7.208, 7.78, 24.783], [5.932, 6.653, 23.832], [0.084, 1.121, 18.97], [9.875, 10.208, 22.717], [1.5, 3.588, 22.719], [1.976, 8.684, 24.672], [6.833, 2.118, 22.393], [0.103, 3.689, 14.592], [0.622, 6.959, 24.432], [1.718, 6.848, 22.733], [2.056, 1.832, 21.074], [5.796, 7.304, 20.808], [4.812, 3.923, 20.155], [1.888, 5.064, 24.741], [4.714, 2.13, 19.198], [0.349, 6.506, 15.223], [9.866, 1.769, 21.253], [8.558, 1.392, 19.49], [4.75, 6.553, 19.178], [8.715, 5.276, 22.973], [8.545, 5.084, 15.397], [0.732, 3.425, 20.793], [7.478, 8.61, 16.661], [1.054, 6.818, 20.715], [3.019, 5.209, 23.033], [0.507, 3.421, 24.413], [2.179, 6.84, 18.982], [8.378, 8.576, 23.378], [9.891, 1.456, 24.7], [3.495, 8.498, 19.016], [10.147, 5.201, 21.252], [0.419, 8.705, 20.562], [7.375, 10.37, 23.376], [3.376, 4.985, 18.925], [9.911, 5.247, 24.753], [2.388, 5.093, 20.912], [5.392, 8.424, 22.595], [7.405, 7.046, 22.274], [8.408, 10.448, 18.025], [3.937, 6.8, 24.094], [4.303, 0.057, 23.28], [7.366, 7.007, 19.518], [7.753, 0.17, 20.814], [8.631, 5.335, 19.538], [4.658, 1.401, 21.097], [4.197, 0.912, 17.614], [0.683, 10.306, 24.306], [7.593, 4.632, 21.17], [4.93, 8.658, 17.621], [6.219, 10.324, 17.47], [10.351, 8.603, 14.334], [1.626, 3.652, 18.966], [4.632, 2.448, 15.727], [4.384, 4.452, 12.722], [6.297, 6.979, 17.428], [6.687, 5.999, 13.824], [6.184, 9.03, 11.903], [2.058, 6.914, 11.946], [3.123, 0.218, 13.191], [9.883, 3.911, 9.843], [6.772, 3.1, 12.058], [1.918, 9.006, 13.61], [9.798, 1.722, 14.572], [4.085, 3.498, 17.768], [2.457, 10.242, 19.257], [7.6, 4.964, 17.798], [8.753, 8.707, 20.068], [6.288, 0.847, 15.692], [10.257, 6.42, 19.04], [0.211, 4.839, 16.965], [3.305, 6.787, 14.25]]}, "structure_after_r2SCAN": {"cell_angstrom": [10.5, 10.5, 30.0], "elements": "O O Si Si Si O O O Si O O Si O O Si O Si O Si Si O O O O O Si O Si O O O O Si O Si Si O O Si O O O O Si O O O O O O Si O O Si O O O O O O Si O Si O Si Si O O O Si Si O O O O O O O Hf O O Hf O Hf O Hf Hf O Hf O Hf Hf O O Hf O O O Hf O O O O O O Hf O O Hf O O Hf O O Hf O Hf O Hf O Hf Hf Hf O Hf O Hf O O O Hf O O O O O O O O O Hf O O Hf O O Lu Ag O Lu Ag Lu Ag Lu O Lu Ag Ag O Lu O O O Ag O O O O", "tags": "111000111001100110111010000111100000001000100111101011110011111010111000221111211121221112211211222122211221112111112111122122111212121122111112111111111111111111111111", "positions_angstrom": [[4.027, 8.831, 12.343], [1.489, 10.339, 10.632], [0.798, 6.267, 11.043], [5.177, 0.056, 6.882], [10.236, 8.836, 7.268], [8.065, 0.122, 8.581], [3.514, 4.383, 14.559], [3.674, 0.904, 10.295], [6.433, 0.969, 13.896], [1.141, 4.42, 7.661], [4.697, 5.555, 5.701], [8.704, 9.631, 16.484], [4.987, 1.546, 13.303], [2.021, 5.082, 5.297], [1.091, 3.98, 6.095], [1.188, 6.393, 9.421], [10.053, 5.268, 15.018], [6.965, 6.523, 6.845], [9.019, 9.982, 9.686], [4.799, 4.09, 9.372], [0.557, 4.754, 11.4], [5.476, 10.496, 8.445], [8.153, 6.668, 9.284], [4.266, 1.364, 6.483], [8.49, 2.088, 6.852], [3.159, 6.142, 5.827], [2.283, 10.496, 5.511], [5.234, 0.984, 9.731], [9.86, 8.628, 16.951], [1.172, 2.139, 10.223], [5.36, 4.582, 10.785], [9.384, 10.019, 6.472], [2.674, 8.983, 6.025], [4.204, 9.258, 6.602], [2.622, 1.268, 6.495], [8.585, 3.684, 6.508], [8.774, 4.814, 7.689], [2.877, 6.382, 7.414], [2.202, 0.978, 9.659], [6.706, 0.15, 6.276], [2.934, 7.616, 5.143], [1.292, 8.655, 6.856], [0.693, 1.267, 12.785], [8.154, 0.487, 7.003], [1.854, 2.555, 5.916], [8.158, 8.926, 10.55], [3.206, 4.501, 9.207], [2.023, 8.9, 16.813], [6.71, 9.925, 13.522], [9.471, 7.399, 7.075], [7.617, 4.227, 16.079], [7.084, 4.106, 5.918], [7.181, 7.046, 11.8], [0.464, 1.011, 11.244], [6.158, 0.434, 10.872], [7.705, 1.923, 13.429], [10.009, 3.853, 5.662], [5.543, 4.683, 8.065], [9.279, 3.65, 18.939], [9.902, 7.136, 11.261], [8.38, 7.294, 10.776], [5.158, 6.307, 15.482], [2.721, 7.965, 12.899], [2.164, 1.002, 8.055], [3.616, 5.889, 15.193], [2.068, 5.464, 8.478], [9.489, 0.644, 10.71], [5.229, 2.512, 9.205], [8.708, 3.001, 16.35], [8.352, 6.4, 7.707], [6.032, 5.204, 6.591], [10.206, 9.215, 8.848], [9.214, 3.632, 22.84], [1.708, 10.493, 22.222], [5.327, 9.516, 19.782], [6.276, 3.767, 15.397], [9.172, 10.468, 15.191], [3.027, 0.833, 14.994], [3.15, 8.893, 22.67], [0.802, 1.759, 16.123], [2.718, 6.03, 16.561], [0.734, 7.194, 16.909], [9.792, 8.976, 24.485], [5.702, 4.061, 21.595], [1.738, 1.898, 24.147], [2.919, 1.856, 22.484], [2.17, 0.382, 16.7], [4.844, 6.05, 21.678], [0.07, 3.162, 17.307], [3.968, 3.675, 22.636], [8.525, 1.714, 22.636], [0.753, 0.383, 20.28], [3.049, 8.325, 20.717], [6.649, 5.049, 23.381], [5.769, 0.28, 21.524], [6.435, 2.013, 18.51], [9.604, 7.326, 22.599], [7.051, 8.04, 24.412], [5.776, 6.913, 23.46], [-0.061, 1.371, 18.611], [9.719, 10.468, 22.345], [1.343, 3.848, 22.347], [1.819, 8.944, 24.3], [6.678, 2.374, 22.031], [-0.083, 3.926, 14.26], [0.465, 7.219, 24.06], [1.562, 7.108, 22.362], [1.89, 2.078, 20.702], [5.624, 7.574, 20.45], [4.64, 4.19, 19.816], [1.731, 5.324, 24.37], [4.561, 2.393, 18.877], [0.188, 6.755, 14.87], [9.701, 2.034, 20.885], [8.401, 1.649, 19.126], [4.57, 6.804, 18.841], [8.558, 5.536, 22.601], [8.389, 5.33, 15.086], [0.563, 3.659, 20.434], [7.286, 8.825, 16.379], [0.846, 7.035, 20.365], [2.862, 5.469, 22.661], [0.35, 3.681, 24.041], [1.983, 7.089, 18.645], [8.221, 8.836, 23.007], [9.734, 1.716, 24.328], [3.294, 8.711, 18.654], [9.964, 5.439, 20.891], [0.264, 8.933, 20.216], [7.218, 10.63, 23.004], [3.203, 5.227, 18.585], [9.755, 5.507, 24.381], [2.217, 5.36, 20.552], [5.235, 8.684, 22.223], [7.245, 7.305, 21.904], [8.245, 10.673, 17.709], [3.78, 7.06, 23.722], [4.146, 0.317, 22.908], [7.196, 7.241, 19.155], [7.619, 0.436, 20.47], [8.443, 5.56, 19.163], [4.498, 1.677, 20.767], [4.002, 1.124, 17.37], [0.526, 10.566, 23.934], [7.428, 4.871, 20.797], [4.722, 8.846, 17.254], [6.021, 10.5, 17.275], [10.131, 8.826, 13.933], [1.472, 3.894, 18.611], [4.476, 2.629, 15.485], [4.159, 4.535, 12.54], [6.104, 7.19, 17.11], [6.474, 5.908, 13.623], [6.122, 9.039, 11.853], [2.011, 7.056, 11.758], [3.05, 0.372, 12.995], [9.846, 3.979, 9.822], [6.699, 3.314, 12.05], [1.795, 9.178, 13.398], [9.695, 1.917, 14.357], [3.955, 3.733, 17.426], [2.254, 10.457, 18.922], [7.389, 5.146, 17.449], [8.59, 8.966, 19.704], [6.139, 1.064, 15.503], [10.073, 6.636, 18.68], [0.036, 5.086, 16.616], [3.116, 6.947, 14.07]]}, "run_times": ["melt and quench of 2 cells with the learned potential PET-MAD, 64 runs (168 atoms): 2,308 to 5,326 s each on 4 vCPUs (AMD EPYC, Intel Xeon).", "r²SCAN relaxation, 125 runs (168 atoms): 147 to 1,434 s each on 16 vCPUs (AMD EPYC, Intel Xeon).", "HSE06 single point, 4 runs (168 atoms): 546 to 1,213 s each on 16 vCPUs (AMD EPYC, Intel Xeon)."]}